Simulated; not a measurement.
{"formula": "CaMgTi2O6", "space_group": "R3", "property": "piezoelectric response", "method": {"name": "r²SCAN, from the Berry phases and stresses of strained cells, the Born charges and the vibrations at Γ, at 0 K", "program": "dft", "known_error": "In our tests of r²SCAN on three crystals like wurtzite, d₃₃ was 2 to 20% from the measured one, and a soft crystal's coefficients, or those whose electrons' and atoms' parts largely cancel, can be much further off."}, "notes": ["The coefficients are the independent ones of one domain, in Voigt's notation, with x along a and y in the plane of a and b. e is for a held strain, and d for a free crystal. Both change sign in the inverted crystal.", "The remaining notes are on the crystal's structure and ground state.", "In a wide-gap oxide of Ti, V, Nb, Ta, Mo or W, the gap in r²SCAN is typically 0 to 15% below the measured edge of absorption, by our tests."], "structure": {"cell": {"a": 5.182, "c": 14.279}, "sites": [["Ca", "3a", 0, 0, 0], ["Mg", "3a", 0, 0, 0.2767], ["Ti", "3a", 0, 0, 0.487], ["Ti", "3a", 0, 0, 0.7812], ["O", "9b", 0.0156, 0.4181, 0.0527], ["O", "9b", 0.0248, 0.6805, 0.5417]], "relaxed_in": "r²SCAN", "starting_structure": "a calculated one, made by putting other elements into a structure from the Materials Project or the Crystallography Open Database and relaxing it with the learned potential PET-OMat"}, "values": {"largest_longitudinal_e_C_per_m2": 0.8, "largest_longitudinal_d_pC_per_N": 4.1, "largest_shear_d_pC_per_N": 7.8, "size_of_hydrostatic_d_pC_per_N": 3.4, "largest_longitudinal_g_mV_m_per_N": 31.7, "largest_thickness_coupling_k2_percent": 2.5, "largest_shear_thickness_coupling_k2_percent": 1.8, "largest_clamped_film_e31f_C_per_m2": 0.8, "largest_harvesting_figure_GPa": 3.3, "e_C_per_m2": {"e11": 0.49, "e14": 0.02, "e15": -0.16, "e22": -0.08, "e31": -0.26, "e33": -0.8}, "d_pC_per_N": {"d11": 3.2, "d14": -0.5, "d15": -4.2, "d22": -0.7, "d31": 0.1, "d33": -3.5}, "elastic_constants_GPa": {"C11": 318, "C12": 142, "C13": 80.7, "C33": 229, "C44": 68.0, "C14": 11.6, "C15": 17.0}}, "ground_state": {"method": "r²SCAN", "program": "dft", "energy_above_hull_meV_per_atom": 33, "magnetic_order": "none"}, "notes_on_the_results": {"notes": ["The longitudinal e is largest in size along c, at −0.80 C/m². Of that, +0.11 comes from the electrons with the atoms held, and −0.91 from the atoms' shifts, to which the vibration at 248 cm⁻¹ (65% Ti, 20% Ca and 14% O, by kinetic energy) gives −0.49.", "A plate's most nearly longitudinal thickness vibration has a coupling k² of up to 2.5%, with the plate's normal along c. Along it, the static permittivity with the cell held is 12.2, and the stiffness against stretching is 229 GPa. A shear thickness vibration's k² is up to 1.8%, with the normal along (x, y, z) = (0.78, 0.43, 0.46). Its motion is along (x, y, z) = (−0.51, 0.63, 0.59), with an e of 0.46 C/m² in size and a stiffness at zero field of 66.6 GPa. The static permittivity along that normal is 19.7.", "In a film that its substrate holds in the plane, the transverse coefficient e₃₁,f, which is the charge on its faces for a stretch in the plane, is up to 0.80 C/m² in size, with the film's normal along (x, y, z) = (0.44, 0.89, −0.07). With that normal, e₃₁,f is +0.80 C/m² for a stretch along (x, y, z) = (0.90, −0.45, −0.01), against +0.15 for one across that. Of the +0.80, +0.13 comes from the electrons with the atoms held, and +0.67 from the atoms' shifts. The harvesting figure e₃₁,f²/ε is up to 3.3 GPa, with the normal along (x, y, z) = (−0.55, 0.83, 0.11), where the film's relative permittivity is 21.8.", "In size, the largest longitudinal d is 4.1 pC/N, along (x, y, z) = (0.40, 0.81, 0.42). The largest voltage coefficient g of a plate with electrodes on its faces, which is d over the free crystal's permittivity, both along its normal, is 31.7 mV m/N, along c. The largest shear coefficient of any cut is 7.8 pC/N in size, with the field along (x, y, z) = (−0.07, 1.00, 0.00), and the shear in a plane that contains the field. The hydrostatic coefficient, which is the polarisation that an equal pressure on all sides gives, is 3.4 pC/N in size. For a field along the polar axis, in whichever sense gives the larger result, the least of the three principal strain coefficients is −0.1 pC/N. That is no further from zero than its error of 0.8 pC/N, so its sign isn't settled."]}, "run_times": {"this_property": ["r²SCAN DFPT Γ-point phonons, permittivity and Born charges with their ground state (10 atoms, 98 k-points, further k-points of its own for the field's response): 17 s on 16 vCPUs (AMD EPYC).", "r²SCAN single point with Berry-phase polarisation, 5 runs (10 atoms, 5×5×5 k-mesh): 15 to 40 s each on 4 vCPUs (Intel Xeon), summing to 2.7 min.", "Together these used 15 vCPU-minutes."]}}